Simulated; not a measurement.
{"formula": "Sc4P2SeS", "space_group": "I-4m2", "property": "Bader charges", "method": {"name": "r²SCAN, with Bader's analysis of the density", "program": "our DFT code", "known_error": "In our tests on over 100 crystals, our DFT code's and VASP's mean charges of an element differed by 0.01 e in the median, and by about 0.3 e at most, in perchlorates, where our DFT code's match a calculation with all the electrons."}, "notes": ["A Bader charge is not an oxidation state: in a salt it's usually smaller, and in an alloy it also counts how the atoms share the space.", "Our own script averages the atoms' charges, and gives any maximum of the density on a bond between two like atoms of a non-metal or metalloid to those atoms.", "Electrons between the atoms, as in an electride, count as an atom's unless the density has a maximum there."], "values": {"mean_charges_e": {"Sc": 1.67, "P": -1.88, "Se": -1.44, "S": -1.5}, "mean_basin_volumes_Å3": {"Sc": 10.8, "P": 27.5, "Se": 27.5, "S": 25.8}}, "structure": {"cell": {"a": 5.318, "c": 10.705}, "sites": [["Sc", "4e", 0, 0, 0.2395], ["Sc", "4f", 0, 0.5, 0.0069], ["P", "2a", 0, 0, 0], ["P", "2c", 0, 0.5, 0.25], ["Se", "2b", 0, 0, 0.5], ["S", "2d", 0, 0.5, 0.75]], "relaxed_in": "r²SCAN", "starting_structure": "a calculated one from the Alexandria database"}, "ground_state": {"method": "r²SCAN", "program": "our DFT code", "energy_above_hull_meV_per_atom": 21, "magnetic_order": "none"}, "run_times": {"this_property": ["Our DFT code, r²SCAN single point with Bader charges (8 atoms, 600 k-points): 18 s on 4 vCPUs (AMD EPYC)."]}}